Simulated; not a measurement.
{"formula": "Ba2InRhO6", "space_group": "Fm-3m", "property": "electric field gradients and quadrupole couplings", "method": {"name": "r²SCAN", "program": "dft", "known_error": "In our tests on 74 crystals, none a known magnet or with a U, 83 quadrupole couplings lay typically 10% from the measured ones, but small ones can be far off, and in four salts with nearly degenerate d orbitals Fe's Mössbauer splittings were mostly 1.6 to 3 times too large."}, "notes": ["The gradients are for atoms at rest. Vzz is the tensor's principal value of largest size. A coupling is the size of eQVzz/h, for the isotope's tabulated quadrupole moment Q (Stone, IAEA, INDC(NDS)-0833, 2021).", "Spin–orbit coupling is left out, which can move the gradients at and beside In. In our tests it moved some heavy elements' by next to nothing, and Bi's in Bi₂Se₃ by over half.", "The gradients are those of the magnetic state, whose order, uneven filling of the orbitals or slight distortion can give a site a gradient or an asymmetry that the structure's symmetry forbids. Where it makes a site's atoms differ, the largest is given. An NQR line leaves out the hyperfine field of that order, which would split it.", "The remaining notes are on the crystal's structure and ground state.", "Without a U, r²SCAN can turn an insulating oxide or halide with moments into a metal.", "r²SCAN can give a metal moments that are too large, or that the real one lacks, and can choose the wrong order."], "caution": "The crystal's structure or ground state is in some doubt; see the notes after the results.", "values": {"sites": {"Ba": {"Vzz_1e21_V_per_m2": 0.0}, "In": {"Vzz_1e21_V_per_m2": 0.0}, "Rh": {"Vzz_1e21_V_per_m2": 0.0}, "O": {"Vzz_1e21_V_per_m2": 11.4, "asymmetry": 0.0, "Vzz_axis": "along ⟨100⟩ (along its bonds to In and Rh)", "isotope": "17O", "quadrupole_coupling_size_MHz": 7.05, "highest_NQR_line_MHz": 2.11}}}, "structure": {"cell": {"a": 8.207}, "sites": [["Ba", "8c", 0.25, 0.25, 0.25], ["In", "4a", 0, 0, 0], ["Rh", "4b", 0.5, 0.5, 0.5], ["O", "24e", 0.2605, 0, 0]], "relaxed_in": "r²SCAN", "starting_structure": "a calculated one from the Alexandria database"}, "ground_state": {"method": "r²SCAN", "program": "dft", "energy_above_hull_meV_per_atom": 8, "magnetic_order": "ferromagnetic"}, "notes_on_the_results": {"notes": ["Among the atoms of O, Vzz lies along 3 different directions.", "By Löwdin's projections, O's p orbital along the axis of Vzz holds 1.48 electrons, and the two across it 1.73 each on average. These counts move charge from anions to cations, so they compare only between sites with like neighbours, and to about 0.03 electron. In our tests such counts followed large changes of a gradient, but not always those of about 10%.", "The remaining notes are on the crystal's structure and ground state.", "The Rh ions lie on a symmetry axis and, by a rough count from the net moment, may have their d level partly filled. Uniform strains that split it led to no clearly lower state, but no run started from a Jahn–Teller distortion that alternates from ion to ion. So r²SCAN could have missed a gap that needs such a distortion, or an order of the orbitals or charges.", "The ground state leaves out spin–orbit coupling, which is strong on Rh, and can change or remove the moments, and with them the order and any gap."]}, "run_times": {"this_property": ["r²SCAN single point with electric field gradients, 2 runs (10 atoms, spin-polarised): 14 s (11×11×11 k-mesh) and 25 s (14×14×14 k-mesh) on 16 vCPUs (AMD EPYC).", "r²SCAN single point (10 atoms, 1,024 k-points, spin-polarised): 40 s on 4 vCPUs (AMD EPYC).", "Together these used 13 vCPU-minutes."]}}